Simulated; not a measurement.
{"formula": "MgFeCl5", "space_group": "C2/c", "property": "refractive index and optical absorption", "method": {"name": "r²SCAN+U+rVV10 by independent particles, moved to HSE06's gap, without excitons, local fields, phonons or spin–orbit coupling", "program": "dft", "known_error": "We have no test on magnets, and in our tests on 54 other crystals with direct gaps over 1.2 eV, it missed the refractive index measured below the gap by 3% on average."}, "notes": ["In a magnet one shift for all transitions is crude, and those within an ion's own shell, which colour many such crystals, are missing.", "The onsets share the error of HSE06's gap. In our tests on 44 magnetic insulators of 3d metals, HSE06 missed the measured gap, mostly an edge of absorption, by 0.7 eV on average, and was usually too wide.", "The remaining notes are on the crystal's structure and ground state.", "In our tests on five chlorides and bromides, the gap in r²SCAN with a U was up to 1.5 eV too narrow.", "r²SCAN+U+rVV10 can choose the wrong magnetic order, or give one to a crystal that really has none."], "values": {"refractive_index_at_long_wavelengths": 1.81, "electronic_permittivity": 3.28, "refractive_index_at_589_nm": 1.9, "refractive_index_at_589_nm_by_polarisation": {"at 29° from a": 1.87, "along b": 1.89, "at 58° from c": 1.92}, "birefringence_at_long_wavelengths": 0.039, "birefringence_at_589_nm": 0.052, "abbe_number": 10, "onset_of_direct_absorption_at_1_per_μm_eV": 3.03, "onset_above_band_gap_eV": 0.02, "onset_of_direct_absorption_at_10_per_μm_eV": 3.11, "direct_absorption_at_589_nm_per_μm": 0, "efficiency_of_an_ideal_solar_cell_0.5_μm_thick_by_direct_absorption_percent": 4.3}, "structure": {"cell": {"a": 9.644, "b": 9.175, "c": 9.277, "beta": 118.52}, "sites": [["Mg", "4a", 0, 0, 0], ["Fe", "4e", 0, 0.4016, 0.25], ["Cl", "4e", 0, 0.9307, 0.25], ["Cl", "8f", 0.0316, 0.2725, 0.4647], ["Cl", "8f", 0.2042, 0.4486, 0.8421]], "relaxed_in": "r²SCAN+U+rVV10 (U = 2.5 eV on Fe)", "starting_structure": "a calculated one from the Alexandria database"}, "ground_state": {"method": "r²SCAN+U+rVV10", "program": "dft", "energy_above_hull_meV_per_atom": 95, "magnetic_order": "antiferromagnetic"}, "notes_on_the_results": {"notes": ["Every transition is moved up by 0.84 eV, which makes the least direct gap 3.01 eV, as in HSE06. That is also its band gap.", "The transition across r²SCAN+U+rVV10's least direct gap is weak: its Kane energy 2|p|²/m is 0.04 eV, as a mean over polarisations. That is summed over the 2 transitions within about 0.03 eV of the lowest. No transition at that point up to 3.0 eV higher has a mean Kane energy of 1 eV. But absorption is strong just above that gap, so the transition across the least direct gap doesn't describe the edge.", "Some polarisation reaches 1 per μm at 3.01 eV, and at 3.11 eV all of them do, a spread of 0.09 eV. The first polarisation lies at 43° from a and the last at 4° from c, 72° apart.", "Up to 10 eV, the mean ε₂, smoothed by 0.1 eV, has peaks of 2.6 at 4.0 eV, 1.0 at 6.3 eV and 1.5 at 7.3 eV.", "Sunlight (AM1.5G) offers 1.8 mA/cm² above the band gap of 3.01 eV, of which a film 500 nm thick on a mirror, with no reflection at its front, absorbs 1.7. With only the radiative loss of a perfect absorber with that gap, a film's efficiency would be 4.3%."]}, "run_times": {"this_property": ["HSE06 single point with band energies (28 atoms, 20 k-points, bands at 7 k-points, spin-polarised): 85 s on 32 vCPUs (Intel Xeon).", "r²SCAN+U+rVV10 single point with independent-particle optics (28 atoms, 64 k-points, 272 bands, k·p interpolation between the k-points, spin-polarised): 4.7 min on 16 vCPUs (Intel Xeon).", "r²SCAN+U+rVV10 single point with independent-particle optics (28 atoms, 64 k-points, 1 k-point for the optics, 69 empty bands, spin-polarised): 97 s on 16 vCPUs (Intel Xeon).", "Together these used 2.4 vCPU-hours."]}}